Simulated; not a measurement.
{"formula": "Pd5PtSb2", "space_group": "Pbam", "property": "plasma frequency and Fermi velocity", "method": {"name": "r²SCAN", "program": "The DFT code and BoltzTraP2 26.3.1", "known_error": "In our tests on 28 metals, its plasma frequencies missed the measured ones by 13% in the median and were mostly too high, most of all in the magnets Fe and FeSn, at 1.7 and 2.6 times the measured."}, "notes": ["BoltzTraP2 interpolated the bands from 2448 irreducible k-points. The sums over the Fermi surface are at 300 K, without spin–orbit coupling. The plasma frequency is Drude's, unscreened. All electrons are taken to have one mean free path λ, which isn't calculated. Correlations that make electrons heavier are left out."], "values": {"plasma_frequency_eV": 3.93, "rms_fermi_velocity_1e5_m_per_s": 3.34, "resistivity_times_mean_free_path_1e-16_ohm_m2": 12.5, "lowest_plasma_frequency_eV": 3.82, "highest_plasma_frequency_eV": 4.14, "resistivity_times_mean_free_path_along_best_axis_1e-16_ohm_m2": 11.1, "resistivity_times_mean_free_path_along_worst_axis_1e-16_ohm_m2": 14.1}, "structure": {"cell": {"a": 5.692, "b": 11.382, "c": 4.029}, "sites": [["Pd", "2a", 0, 0, 0], ["Pd", "4g", -0.0009, 0.2506, 0], ["Pd", "4h", 0.246, 0.1265, 0.5], ["Pt", "2c", 0, 0.5, 0], ["Sb", "4h", 0.2461, 0.3757, 0.5]], "relaxed_in": "r²SCAN", "starting_structure": "a calculated one from the Alexandria database"}, "ground_state": {"method": "r²SCAN", "program": "dft", "energy_above_hull_meV_per_atom": 83, "magnetic_order": "none"}, "notes_on_the_results": {"notes": ["The plasma frequency is 4.14 eV along a, 3.82 along b and 3.82 along c, with a root mean square of 3.93. On their own k-mesh, these sums have 0.86 states per eV and atom at the Fermi level.", "The resistivity times λ is 11.1 × 10⁻¹⁶ Ω m² along a, 12.6 along c and 14.1 along b, with a harmonic mean of 12.5."]}, "run_times": {"this_property": ["r²SCAN single point with band energies, 13 runs (16 atoms, 180 k-points): from 20 s (bands at 64 k-points) to 86 s (bands at 320 k-points) on 16 vCPUs, summing to 12 min.", "BoltzTraP2, band interpolation and Boltzmann transport, 5 runs (16 atoms, 9 bands): from 3 s (64 irreducible k-points) to 38 s (2,448 irreducible k-points) on 4 vCPUs (AMD EPYC), summing to 61 s.", "Together these used 3.2 vCPU-hours."]}}